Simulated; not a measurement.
{"formula": "LuBiO3", "space_group": "C2/c", "property": "band gap under pressure", "method": {"name": "r²SCAN, from cells of slightly less and more volume with the shape and atoms relaxed, at 0 K", "program": "dft", "known_error": "In our tests of r²SCAN on nine mostly stiff crystals without moments, the gap's dE/d ln V was on average 1.0 eV from the measured one and its dE/dP 7 meV per GPa, though a soft crystal's error per GPa can be many times that."}, "notes": ["The slopes leave out spin–orbit coupling, which can change them.", "The remaining notes are on the crystal's structure and ground state.", "With spin–orbit coupling a gap in r²SCAN is usually too narrow, so it needn't be nearer the real one than the gap without."], "structure": {"cell": {"a": 10.25, "b": 6.096, "c": 10.459, "beta": 108.45}, "sites": [["Lu", "4c", 0.25, 0.25, 0], ["Lu", "4e", 0, 0.2497, 0.25], ["Bi", "8f", 0.1362, 0.1689, 0.6347], ["O", "8f", 0.0774, 0.1713, 0.0792], ["O", "8f", 0.1489, 0.0356, 0.8274], ["O", "8f", 0.1673, 0.4593, 0.368]], "relaxed_in": "r²SCAN", "starting_structure": "a calculated one from the Alexandria database"}, "values": {"gap_slope_with_pressure_meV_per_GPa": -39.9, "gap_slope_with_log_volume_eV": 2.95, "least_direct_gap_slope_with_log_volume_eV": 2.87, "hydrostatic_bulk_modulus_GPa": 74.0}, "ground_state": {"method": "r²SCAN", "program": "dft", "energy_above_hull_meV_per_atom": 31, "band_gap_eV": 3.33, "band_gap_with_spin_orbit_eV": 3.02, "magnetic_order": "none"}, "notes_on_the_results": {"notes": ["With 2% less and more volume (steps of 0.02 in ln V), and the shape and atoms relaxed, the pressure changes by +1.52 and −1.43 GPa, which is a bulk modulus of 74.0 GPa. Each 1% of volume changes a by 0.32%, b by 0.53% and c by 0.20%, and the angles too.", "The r²SCAN gap changes by −60 meV when squeezed and by +59 meV when stretched, so dE/d ln V is 2.95 eV and dE/dP is −39.9 meV per GPa.", "The least direct gap changes by −55 meV when squeezed and by +60 meV when stretched, so its dE/d ln V is 2.87 eV and its dE/dP is −38.9 meV per GPa.", "The remaining notes are on the crystal's structure and ground state.", "The crystal's relaxation began in space group Cc with 20 atoms in the primitive cell, and ended within 0.03 Å of the higher symmetry of space group C2/c.", "Without spin–orbit coupling, a wide gap in r²SCAN of an oxide of Bi is typically within about 10% of the measured edge of absorption."]}, "run_times": {"this_property": ["r²SCAN relaxation in a fixed cell, 7 runs (20 atoms, 120 k-points): from 21 s (1 step) to 62 s (5 steps) on 16 vCPUs (AMD EPYC), summing to 5.3 min.", "r²SCAN single point with band energies, 3 runs (20 atoms, bands at 42 k-points): from 12 s (32 k-points) to 15 s (36 k-points) on 16 vCPUs (AMD EPYC), summing to 41 s.", "Together these used 96 vCPU-minutes."]}}